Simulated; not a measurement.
{"formula": "Cs2KIrCl6", "space_group": "Fm-3m", "property": "Bader charges", "method": {"name": "r²SCAN+rVV10, with Bader's analysis of the density", "program": "our DFT code", "known_error": "In our tests on over 100 crystals, our DFT code's and VASP's mean charges of an element differed by 0.01 e in the median, and by about 0.3 e at most, in perchlorates, where our DFT code's match a calculation with all the electrons."}, "notes": ["A Bader charge is not an oxidation state: in a salt it's usually smaller, and in an alloy it also counts how the atoms share the space.", "Our own script averages the atoms' charges, and gives any maximum of the density on a bond between two like atoms of a non-metal or metalloid to those atoms.", "The values leave out spin–orbit coupling.", "The remaining notes are on the crystal's structure and ground state.", "In our tests on compounds of Rh, Ir, Pd, Pt or Au with oxygen or a halogen, the gap in r²SCAN+rVV10 was typically 30 to 50% narrower than HSE06's, which may itself be too wide.", "With spin–orbit coupling a gap in r²SCAN+rVV10 is usually too narrow, so it needn't be nearer the real one than the gap without."], "values": {"mean_charges_e": {"Cs": 0.88, "K": 0.84, "Ir": 1.08, "Cl": -0.61}, "mean_basin_volumes_Å3": {"Cs": 38.2, "K": 18.7, "Ir": 14.7, "Cl": 30.4}}, "structure": {"cell": {"a": 10.533}, "sites": [["Cs", "8c", 0.25, 0.25, 0.25], ["K", "4a", 0, 0, 0], ["Ir", "4b", 0.5, 0.5, 0.5], ["Cl", "24e", 0.2768, 0, 0]], "relaxed_in": "r²SCAN+rVV10", "starting_structure": "a calculated one from the Open Quantum Materials Database"}, "ground_state": {"method": "r²SCAN+rVV10", "program": "our DFT code", "energy_above_hull_meV_per_atom": 0, "magnetic_order": "none"}, "run_times": {"this_property": ["Our DFT code, r²SCAN+rVV10 single point with Bader charges (10 atoms, 5×5×5 k-mesh): 29 s on 4 vCPUs (Intel Xeon)."]}}